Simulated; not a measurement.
{"formula": "CuAuSe4", "space_group": "P2_1/m", "property": "spin–orbit splittings at the band edges", "method": {"name": "r²SCAN with spin–orbit coupling", "program": "dft", "known_error": "In our tests on 11 semiconductors with no atom heavier than tellurium, r²SCAN's split-off energies were typically 5% under the measured ones (in Carrier and Wei, arXiv:cond-mat/0403409), while its gaps are usually too narrow, and its spin splittings have had only one test against measurement (Sakano et al., arXiv:1205.3005)."}, "notes": ["The bands, and so the gap, were made self-consistent with spin–orbit coupling, with no atom moved.", "The crystal has an inversion, which with time reversal keeps every level twofold, so no band's spins are split.", "Coordinates of k are in the reciprocal axes of the conventional cell.", "The remaining notes are on the crystal's structure and ground state.", "r²SCAN puts Cu's and Ag's filled d levels too high, so such a compound's gap is typically 0.6 to 1.1 eV too narrow, and can close."], "structure": {"cell": {"a": 4.488, "b": 7.453, "c": 8.124, "beta": 93.62}, "sites": [["Cu", "2e", 0.4605, 0.25, 0.3385], ["Au", "2a", 0, 0, 0], ["Se", "2e", 0.5676, 0.25, 0.632], ["Se", "2e", 0.6541, 0.25, 0.0675], ["Se", "4f", 0.1038, 0.4995, 0.3054]], "relaxed_in": "r²SCAN", "starting_structure": "a measured one from the Crystallography Open Database"}, "values": {"r²SCAN_gap_without_the_coupling_eV": 0.11, "r²SCAN_gap_with_the_coupling_eV": 0.12, "valence_top_at": "near k = (0.51, 0.01, −0.43)", "conduction_bottom_at": "Γ", "valence_spin_splitting_meV": 0, "valence_spin_splitting_coefficient_α_eV_Å": 0, "conduction_spin_splitting_meV": 0, "conduction_spin_splitting_coefficient_α_eV_Å": 0}, "measured": ["Measured: optical gap 0.52 eV (roughly, at room temperature, by diffuse reflectance)."], "ground_state": {"method": "r²SCAN", "program": "dft", "energy_above_hull_meV_per_atom": 0, "magnetic_order": "none"}, "notes_on_the_results": {"notes": ["Without the coupling, neither edge is a threefold level that lies clear of the other bands, so no split-off energy is given."]}, "run_times": {"this_property": ["r²SCAN+SOC single point with band energies (12 atoms, 54 k-points, with a search for the band edges over many further k-points): 20 s on 16 vCPUs (AMD EPYC)."]}}